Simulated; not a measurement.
{"formula": "Si", "crystal": "Si", "space_group": "Fd-3m", "property": "how much a point defect lowers the lattice thermal conductivity", "of": {"defect": "Ni between the atoms", "charge": 0, "unpaired_electrons": 0, "masses_amu": {"Ni": 58.7}, "1e20_per_cm3_as_percent_of_the_atoms": 0.2}, "series": ["Defects between the atoms in Si, at a charge of 0, as scatterers of heat", "Ni between the atoms in Si, at each charge, as a scatterer of heat", "Ni between the atoms in different crystals, at a charge of 0, as a scatterer of heat"], "method": {"programs": "VASP 6.6.1 for the forces, phono3py 4.13 for three-phonon scattering and the Boltzmann equation, FourPhonon 1.3 for four-phonon scattering, and our own scripts for the sum over the three lowest branches, isotope scattering (by Tamura's formula), relaxations, force constants and T-matrix", "steps": ["The defect's spin and starting structure were taken from a separate search of ours in VASP, among several structures. By that search's energies in r²SCAN, set against HSE06's band edges, this is its stable charge for Fermi levels from 0 to 1.14 eV above the valence-band top, in a gap of 1.14 eV.", "It was relaxed in r²SCAN in supercells of 64 and 216 sites, and from r²SCAN's structure in HSE06 and in PBEsol in 64, each at that method's own lattice constants. Since one k-point can distort a defect in the small supercell, r²SCAN relaxed it there with 4 symmetric ones, and the force that one alone then leaves was taken out of the other two methods' relaxations. Its distances and stretching constants are given for the large supercell in r²SCAN, and for the small one in the other two.", "In each of those, force constants were calculated for the guest and its first neighbours, and for any far-moved or spin-bearing atoms and their neighbours, by moves of ±0.02 Å, with symmetry used for equivalent atoms. In r²SCAN's small supercell that was done for the nearest 15 atoms, out to about the second neighbours, and every method takes the outer ones' part from there. HSE06 and PBEsol take the change from the small supercell to the large one from r²SCAN. Further out, to about 11 Å, the change in the force constants comes from the defect's strain and the pure crystal's third-order constants.", "Each phonon's rate of scattering is the T-matrix's, which holds to all orders for one defect in an endless crystal (after Mingo and others, 2010). It's averaged over the defect's orientations, multiplied by the concentration, and added to the phonon's other rates. A rate that is given for a frequency is a weighted mean over the phonons within about 12% of it, each scaled to it as the fourth power (or within about 20% and as the square, for the pure crystal's). So near a sharp resonance it can be far from the rate at that very frequency. Mass and bonds interfere, so their separate parts don't add up to the whole. A resonance here is a frequency at which one scattering channel's phase shift rises through an odd multiple of π/2, where that channel scatters as strongly as it can. It may be sharp or very broad, and is counted only if the shift goes on by at least 0.1π before it falls back. The shifts are found with the crystal's spectrum smoothed over about 0.2% of its highest frequency, so a resonance that needs a sharper feature of that spectrum, such as a flat band's edge, isn't counted. In 200 tests on coarser grids of frequencies and wavevectors, 96% gave the same result within 3%. In the others the lowest resonance moved by up to 60%, or was found on only one grid.", "The pure crystal was relaxed in each method, at 0 K and with no thermal expansion. HSE06's was relaxed in r²SCAN with the hybrid's change in the forces and stress added, as found in a supercell of 64 atoms.", "Its harmonic force constants come from moving each atom by ±0.02 Å, in r²SCAN in a supercell of 216 atoms. HSE06's and PBEsol's are those, plus the method's own difference from r²SCAN in 64 atoms. Each supercell has one k-point, away from Γ, and a cutoff of 420 eV.", "Its third- and fourth-order constants were fitted to the forces in small, randomly shaken supercells, in r²SCAN and in PBEsol. HSE06 has no fit of its own. It takes r²SCAN's, with the third order multiplied by 1.02, the ratio of the two methods' cubic forces in one shaken supercell.", "The conductivity is the lattice's alone, with three-phonon, four-phonon and natural isotope scattering, and is a mean over directions unless one is named. Relaxation times were summed over a mesh of 29,791 wavevectors, except in the three lowest branches, which our own script summed over 6,000 distinct ones that crowd towards Γ. There the three- and four-phonon rates are interpolated, with the three-phonon ones near Γ calculated on meshes two and four times as fine. For longer waves than were calculated, both are taken to fall as the square of the frequency. What the full solution of the Boltzmann equation adds to the relaxation times' result was taken from a mesh of 9,261 wavevectors, and the tunnelling between branches was added."], "known_error": "This method missed our pass mark against measurements at 300 K. For 11 impurities that give few free carriers, r²SCAN's added thermal resistivity is typically off by a factor of 1.6, either way, where the mark was 1.5. The worst three are off by 2.5 to 3, and the conductivity itself typically by 22%. Of 21 pairs of their samples that differ clearly, 15 are in the right order. A twelfth impurity gave no result. No interstitial is in that check. The change in the force constants is cut off beyond the nearest atoms, in every method alike. Against r²SCAN's own forces for a frozen sound wave, on ten dopants, that put the bonds' part of the scattering off by about 10% in the middle of the acoustic band, and by a typical factor of 1.5 (2.7 at worst) at the lowest frequencies tested, either way. Against published calculations of 12 defects, r²SCAN's added resistivity is within 40% for nine. For three shallow dopants it's about two to four times smaller than theirs, which we haven't explained."}, "results": {"r²SCAN": {"mean_conductivity_at_300_K_W_per_m_K": {"pure": 159, "1e17 per cm³": 158, "1e18 per cm³": 154, "1e19 per cm³": 133, "1e20 per cm³": 73.8, "1e21 per cm³": 26.4}, "defects_per_cm3_that_lower_it_by": {"a tenth": 5.1e+18, "half": 8.2e+19}, "with_1e20_defects_per_cm3": {"fall_at_300_K_percent": 54, "added_thermal_resistivity_at_300_K_m_K_per_kW": 7.3, "conductivity_at_300_K_with_part_of_the_scattering_W_per_m_K": {"the change of the bonds alone, as if the guest had no mass": 116}, "other_conductivities_W_per_m_K": {"at 200 K": {"pure": 285, "with_defects": 105}, "at 400 K": {"pure": 110, "with_defects": 58.8}, "at 600 K": {"pure": 67.1, "with_defects": 42.0}, "with boundaries that limit free paths to 20 nm, at 300 K": {"pure": 17.9, "with_defects": 13.7}, "with boundaries that limit free paths to 100 nm, at 300 K": {"pure": 46.2, "with_defects": 26.3}, "with boundaries that limit free paths to 1000 nm, at 300 K": {"pure": 95.0, "with_defects": 41.7}}, "below_which_half_of_the_heat_is_carried_by_relaxation_times_at_300_K": {"frequency_THz": {"pure": 3.1}, "free_path_nm": {"pure": 370}}, "mean_scattering_rates_of_phonons_at_300_K_per_ns": {"1 THz": {"by_the_defects": 0.2, "by_their_bonds_alone": 0.016, "in_the_pure_crystal": 0.95}, "1.5 THz": {"by_the_defects": 62, "by_their_bonds_alone": 0.09, "in_the_pure_crystal": 2.5}, "2 THz": {"by_the_defects": 4.6, "by_their_bonds_alone": 0.33, "in_the_pure_crystal": 5.5}, "3 THz": {"by_the_defects": 49, "by_their_bonds_alone": 3.8, "in_the_pure_crystal": 14}, "4 THz": {"by_the_defects": 90, "by_their_bonds_alone": 39, "in_the_pure_crystal": 41}, "6 THz": {"by_the_defects": 130, "by_their_bonds_alone": 70, "in_the_pure_crystal": 53}}}, "lowest_resonance": {"frequency_THz": 1.6}, "the_guest's_neighbours": [{"to": "3 Si", "distance_Å": 2.29, "stretching_constant_eV_per_Å2": 4.4}, {"to": "3 Si", "distance_Å": 2.36, "stretching_constant_eV_per_Å2": 3.3}], "principal_stiffnesses_against_moving_that_atom_alone_eV_per_Å2": {"Ni": [1.1, 8.2, 8.2]}}, "HSE06": {"mean_conductivity_at_300_K_W_per_m_K": {"pure": 167, "1e17 per cm³": 167, "1e18 per cm³": 163, "1e19 per cm³": 141, "1e20 per cm³": 79.4, "1e21 per cm³": 27.0}, "defects_per_cm3_that_lower_it_by": {"a tenth": 5.3e+18, "half": 8.7e+19}, "with_1e20_defects_per_cm3": {"fall_at_300_K_percent": 53, "added_thermal_resistivity_at_300_K_m_K_per_kW": 6.6, "conductivity_at_300_K_with_part_of_the_scattering_W_per_m_K": {"the change of the bonds alone, as if the guest had no mass": 120}, "other_conductivities_W_per_m_K": {"at 200 K": {"pure": 302, "with_defects": 112}, "at 400 K": {"pure": 116, "with_defects": 63.2}, "at 600 K": {"pure": 70.9, "with_defects": 45.1}, "with boundaries that limit free paths to 20 nm, at 300 K": {"pure": 18.1, "with_defects": 13.8}, "with boundaries that limit free paths to 100 nm, at 300 K": {"pure": 46.6, "with_defects": 26.8}, "with boundaries that limit free paths to 1000 nm, at 300 K": {"pure": 97.0, "with_defects": 44.5}}, "below_which_half_of_the_heat_is_carried_by_relaxation_times_at_300_K": {"frequency_THz": {"pure": 3.0}, "free_path_nm": {"pure": 440}}, "mean_scattering_rates_of_phonons_at_300_K_per_ns": {"1 THz": {"by_the_defects": 12, "by_their_bonds_alone": 0.015, "in_the_pure_crystal": 0.88}, "1.5 THz": {"by_the_defects": 0.89, "by_their_bonds_alone": 0.082, "in_the_pure_crystal": 2.3}, "2 THz": {"by_the_defects": 2.8, "by_their_bonds_alone": 0.31, "in_the_pure_crystal": 5.0}, "3 THz": {"by_the_defects": 49, "by_their_bonds_alone": 3.8, "in_the_pure_crystal": 13}, "4 THz": {"by_the_defects": 90, "by_their_bonds_alone": 51, "in_the_pure_crystal": 39}, "6 THz": {"by_the_defects": 130, "by_their_bonds_alone": 82, "in_the_pure_crystal": 56}}}, "lowest_resonance": {"frequency_THz": 1.1}, "the_guest's_neighbours": [{"to": "3 Si", "distance_Å": 2.29, "stretching_constant_eV_per_Å2": 4.2}, {"to": "3 Si", "distance_Å": 2.34, "stretching_constant_eV_per_Å2": 3.4}], "principal_stiffnesses_against_moving_that_atom_alone_eV_per_Å2": {"Ni": [0.7, 7.8, 7.8]}}, "PBEsol": {"mean_conductivity_at_300_K_W_per_m_K": {"pure": 127, "1e17 per cm³": 127, "1e18 per cm³": 123, "1e19 per cm³": 105, "1e20 per cm³": 60.1, "1e21 per cm³": 23.1}, "defects_per_cm3_that_lower_it_by": {"a tenth": 4.3e+18, "half": 8.4e+19}, "with_1e20_defects_per_cm3": {"fall_at_300_K_percent": 53, "added_thermal_resistivity_at_300_K_m_K_per_kW": 8.8, "conductivity_at_300_K_with_part_of_the_scattering_W_per_m_K": {"the change of the bonds alone, as if the guest had no mass": 91.1}, "other_conductivities_W_per_m_K": {"at 200 K": {"pure": 231, "with_defects": 86.3}, "at 400 K": {"pure": 87.3, "with_defects": 47.2}, "at 600 K": {"pure": 52.9, "with_defects": 33.4}, "with boundaries that limit free paths to 20 nm, at 300 K": {"pure": 15.3, "with_defects": 11.9}, "with boundaries that limit free paths to 100 nm, at 300 K": {"pure": 36.2, "with_defects": 21.7}, "with boundaries that limit free paths to 1000 nm, at 300 K": {"pure": 73.1, "with_defects": 33.1}}, "below_which_half_of_the_heat_is_carried_by_relaxation_times_at_300_K": {"frequency_THz": {"pure": 2.6}, "free_path_nm": {"pure": 540}}, "mean_scattering_rates_of_phonons_at_300_K_per_ns": {"1 THz": {"by_the_defects": 0.27, "by_their_bonds_alone": 0.036, "in_the_pure_crystal": 1.1}, "1.5 THz": {"by_the_defects": 61, "by_their_bonds_alone": 0.22, "in_the_pure_crystal": 2.8}, "2 THz": {"by_the_defects": 8.4, "by_their_bonds_alone": 0.92, "in_the_pure_crystal": 6.3}, "3 THz": {"by_the_defects": 110, "by_their_bonds_alone": 35, "in_the_pure_crystal": 21}, "4 THz": {"by_the_defects": 86, "by_their_bonds_alone": 65, "in_the_pure_crystal": 66}, "6 THz": {"by_the_defects": 120, "by_their_bonds_alone": 76, "in_the_pure_crystal": 84}}}, "lowest_resonance": {"frequency_THz": 1.6}, "the_guest's_neighbours": [{"to": "3 Si", "distance_Å": 2.3, "stretching_constant_eV_per_Å2": 4.3}, {"to": "3 Si", "distance_Å": 2.39, "stretching_constant_eV_per_Å2": 2.9}, {"to": "1 Si", "distance_Å": 3.0, "stretching_constant_eV_per_Å2": -0.1}], "principal_stiffnesses_against_moving_that_atom_alone_eV_per_Å2": {"Ni": [1.2, 7.5, 7.5]}}}, "agreement": "At 300 K, 1e20 of these defects per cm³ lower the mean conductivity by 54% in r²SCAN, 53% in HSE06 and 53% in PBEsol. So the methods roughly agree on the added resistivity, whose largest value is 1.33 times the smallest. The lowest resonance is at 1.6 THz in r²SCAN, 1.1 THz in HSE06 and 1.6 THz in PBEsol.", "structure": {"host": {"cell_in_Å": {"r²SCAN": {"a": 5.44}, "HSE06": {"a": 5.432}, "PBEsol": {"a": 5.436}}, "sites_in_r²SCAN": [["Si", "8a", 0.125, 0.125, 0.125]], "origin_choice": 2, "starting_structure": "a measured one from the Crystallography Open Database"}, "the_guest's_place_in_r²SCAN_as_fractions_of_the_cell": [0.785, 0.465, 0.785], "nearby_atoms_in_r²SCAN_in_Å_from_the_guest_with_x_along_a_and_y_in_the_plane_of_a_and_b": [["Ni", 0.0, 0.0, 0.0], ["Si", 1.92, 0.88, -0.89], ["Si", -0.88, -1.92, -0.89], ["Si", -0.88, 0.88, 1.92], ["Si", 0.49, 2.25, 0.49], ["Si", 0.49, -0.49, -2.26], ["Si", -2.25, -0.49, 0.49], ["Si", 1.84, -1.84, 1.84], ["Si", 3.24, -0.49, 0.49], ["Si", 0.49, -0.49, 3.24], ["Si", 0.49, -3.24, 0.49], ["Si", -3.6, 0.87, -0.87], ["Si", -0.87, 0.87, -3.6], ["Si", -0.87, 3.6, -0.87], ["Si", -2.22, 2.23, -2.23]]}, "notes": {"on all the methods": ["These values are for this defect alone, spread at random, with no clusters or precipitates. The higher concentrations may be far more than the crystal can dissolve.", "Spin–orbit coupling is left out.", "In r²SCAN, the added resistivity at 1e20 per cm³ changes by 2.4% without the finest mesh of wavevectors, by relaxation times, and by 0.39% if the second neighbours' own force constants come from the strain alone.", "The pure crystal's own force constants and scattering rates were calculated once beforehand, in 83 core-hours, which the runs below leave out."], "on r²SCAN": ["The guest is held so loosely that it would move by 0.20 Å (root mean square) along its softest direction at 300 K, against 0.07 Å in the pure crystal. Harmonic force constants describe that poorly, so these values are rough."], "on HSE06": ["The guest is held so loosely that it would move by 0.29 Å (root mean square) along its softest direction at 300 K, against 0.07 Å in the pure crystal. Harmonic force constants describe that poorly, so these values are rough."], "on PBEsol": ["The guest is held so loosely that it would move by 0.20 Å (root mean square) along its softest direction at 300 K, against 0.08 Å in the pure crystal. Harmonic force constants describe that poorly, so these values are rough."]}, "run_times": ["r²SCAN relaxation in VASP, 2 runs (65 to 217 atoms): 763 to 2,174 s each on 32 vCPUs (AMD EPYC).", "r²SCAN relaxation in VASP (65 atoms): 259 s on 16 vCPUs (AMD EPYC).", "r²SCAN force constants in VASP (65 atoms): 3,919 s on 16 vCPUs (AMD EPYC).", "the change in the force constants, and the supercell's stability, 4 runs: 1 to 2 s each on 4 vCPUs (AMD EPYC, Intel Xeon).", "r²SCAN force constants in VASP, 4 runs (217 atoms): 1,026 to 1,831 s each on 32 vCPUs (AMD EPYC, Intel Xeon).", "the T-matrix, and the Boltzmann equation in phono3py, 3 runs: 322 to 330 s each on 16 vCPUs (AMD EPYC, Intel Xeon).", "the scattering's phase shifts, for any resonances, 3 runs: 62 to 82 s each on 16 vCPUs (AMD EPYC).", "HSE06 relaxation in VASP (65 atoms): 912 s on 16 vCPUs (AMD EPYC).", "HSE06 force constants in VASP (65 atoms): 2,717 s on 16 vCPUs (AMD EPYC).", "PBEsol relaxation in VASP (65 atoms): 186 s on 16 vCPUs (AMD EPYC).", "PBEsol force constants in VASP (65 atoms): 360 s on 16 vCPUs (Intel Xeon)."]}